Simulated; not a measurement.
{"material": "amorphous C₈₄Si₉O₇ at 2.307 g/cm³", "family": "covalent amorphous films", "design": {"base": "C", "second": "O", "second_percent": 7, "third": "Si", "third_percent": 9, "fourth": null, "fourth_percent": 0, "packing": 73}, "nominal_atomic_percent": {"C": 84.0, "O": 7.0, "Si": 9.0}, "method": "One cell of this glass, which learned potentials quenched from the melt and DFT then relaxed. One cell's values scatter about the glass's. Springs hindered gas molecules from forming while it was hot, and O from bonding to C or H. The density is an input. So fast a quench leaves far more dangling bonds than a real film has, and the composition may really crystallise or unmix. VASP then calculated the cells in r²SCAN+rVV10 at one k-point, without spin. A cell counts as relaxed if no force is over 0.15 eV/Å. A learned potential proposes how the ions follow a strain or a field, and directions in which it slides are pinned. That can leave one cell's modulus a fifth too high. The moduli are Voigt's averages, an upper bound. Neighbours are counted within 0.4 Å of the sum of their covalent radii but not across four-membered rings, and their means are over the atoms other than hydrogen. The mean bond length averages each kind of bond's median, and leaves out bonds to hydrogen. The formation energy is from the elements' crystals and molecules, whose runs had their own cutoff and k-meshes, with no correction. The electrons' responses are plain r²SCAN's. The spectrum is of independent electrons on a finer mesh, with the empty bands raised by HSE06's shift. The index is at 633 nm, from ε∞ in a finite field, with that spectrum's dispersion. A defect's absorption can pull a cell's index below √ε∞.", "check_against_measurements": {"summary": "Against measurements on deposited films, at their measured densities, this method's mean error, and its root-mean-square error in a change, were: Young's modulus 15% high and 31% (9 cases, and 4 with no value); index 31% high and 76% (10 cases, and 7 with no value); dielectric constant κ 4% low and 23% (13 cases, and 1 with no value). Over amorphous materials of all sorts, they were 1% high and 2% for 50 bond lengths, and 1% high and 13% for 53 coordination numbers. The index did no better than predicting no change. No formation energy or thermal conductivity was compared.", "properties": {"Young's modulus": {"bar": "missed, with an error in a change of 31%, against a bar of 22% and 143% for predicting no change", "least_change_taken_as_resolved": "37%"}, "dielectric constant κ": {"bar": "missed, with an error in a change of 23%, against a bar of 15% and 40% for predicting no change", "least_change_taken_as_resolved": "27%"}, "mean bond length": {"bar": "missed, with an error in a change of 2.7% among films, against a bar of 2% and 22% for predicting no change", "least_change_taken_as_resolved": "4%"}, "mean coordination number": {"bar": "missed, with an error in a change of 13% (15% among films), against a bar of 10% and 69% for predicting no change", "least_change_taken_as_resolved": "17%"}}, "failed": {"refractive index": "an error in a change of 76%, against a bar of 3.5% and 18% for predicting no change"}}, "atoms_in_the_cell": {"C": 84, "O": 7, "Si": 9}, "density_g_per_cm3": 2.307, "youngs_modulus_gpa": 252.222, "mean_coordination": 3.12, "mean_bond_length_angstrom": 1.528, "formation_energy_ev_per_atom": 0.158, "pressure_gpa": -5.156, "bulk_modulus_gpa": 148.341, "shear_modulus_gpa": 103.657, "hse06_gap_between_levels_at_gamma_ev": 0.537, "failures": ["It gave no response to a field. Its gap in r²SCAN is under 0.25 eV, which is too narrow for a finite field."], "structure_from_the_learned_potential": {"cubic_cell_side_angstrom": 9.962, "positions_angstrom": {"C": [[6.801, 1.176, 3.99], [4.978, 4.476, 6.856], [6.213, 2.598, 3.619], [8.772, 4.457, 7.66], [1.636, 3.885, 0.34], [2.828, 0.418, 6.927], [6.908, 5.121, 4.35], [1.326, 4.178, 4.916], [9.064, 8.685, 8.434], [1.332, 4.432, 7.889], [1.187, 5.207, 0.404], [8.635, 1.852, 7.361], [1.189, 4.11, 3.439], [5.863, 7.061, 6.323], [4.628, 2.22, 1.624], [3.774, 4.977, 7.529], [2.45, 9.335, 5.898], [5.153, 6.8, 5.085], [8.459, 8.527, 4.253], [3.395, 2.405, 0.928], [3.655, 3.309, 3.536], [1.135, 8.994, 5.33], [9.4, 6.098, 3.66], [5.798, 6.051, 4.085], [6.639, 9.9, 3.488], [4.209, 6.931, 2.475], [6.616, 6.214, 7.112], [7.264, 8.716, 3.416], [8.732, 5.836, 8.195], [2.554, 4.134, 5.603], [0.123, 4.205, 5.657], [4.822, 2.679, 2.927], [3.456, 1.929, 9.536], [8.048, 3.117, 8.093], [7.625, 3.308, 5.661], [3.756, 3.759, 4.91], [7.089, 3.298, 9.207], [2.448, 3.586, 2.784], [2.008, 1.429, 7.415], [3.599, 8.577, 5.691], [2.572, 4.54, 6.972], [8.304, 5.183, 4.262], [1.934, 7.617, 3.3], [2.397, 3.237, 1.413], [6.745, 8.906, 7.67], [4.992, 3.867, 5.59], [7.529, 3.999, 6.975], [0.109, 4.252, 7.023], [4.267, 0.211, 7.288], [8.715, 9.644, 5.086], [5.579, 1.945, 0.536], [5.345, 6.175, 2.77], [0.187, 7.791, 8.703], [2.274, 6.654, 8.79], [9.514, 7.539, 3.992], [6.325, 4.784, 7.423], [8.839, 3.95, 4.867], [7.819, 0.899, 5.075], [3.335, 7.396, 3.52], [6.311, 4.455, 8.929], [1.522, 7.296, 1.878], [9.895, 6.423, 8.593], [1.152, 5.666, 8.835], [2.353, 2.172, 8.616], [0.007, 9.742, 5.752], [7.898, 8.091, 7.964], [6.563, 0.155, 8.31], [3.968, 7.535, 4.794], [4.647, 9.084, 6.525], [4.784, 1.55, 9.308], [0.931, 8.029, 4.239], [5.234, 0.74, 8.237], [7.722, 6.717, 7.795], [5.702, 5.34, 9.843], [7.933, 1.876, 6.038], [0.516, 5.39, 2.941], [1.634, 7.923, 8.989], [5.804, 8.383, 6.779], [4.652, 6.281, 9.565], [3.641, 6.013, 8.629], [1.678, 3.348, 8.967], [1.071, 6.013, 1.667], [6.375, 3.674, 4.815], [6.803, 2.567, 0.504]], "O": [[9.315, 1.137, 9.892], [7.757, 6.571, 1.437], [8.714, 9.052, 1.272], [0.078, 1.253, 2.467], [6.022, 8.442, 0.87], [3.483, 8.989, 0.734], [0.549, 1.924, 4.841]], "Si": [[1.846, 8.731, 0.649], [7.5, 3.239, 2.163], [6.561, 5.403, 1.548], [0.37, 1.472, 6.43], [7.419, 8.145, 1.661], [9.727, 2.609, 3.479], [8.442, 0.492, 8.657], [9.894, 0.25, 1.194], [4.529, 7.737, 0.847]]}}, "structure_relaxed_by_dft": {"cubic_cell_side_angstrom": 9.962, "positions_angstrom": {"C": [[6.754, 1.138, 3.964], [4.995, 4.443, 6.883], [6.179, 2.578, 3.633], [8.787, 4.467, 7.643], [1.624, 3.928, 0.334], [2.812, 0.376, 6.955], [6.895, 5.091, 4.357], [1.371, 4.255, 4.918], [9.076, 8.71, 8.411], [1.336, 4.438, 7.866], [1.169, 5.237, 0.356], [8.626, 1.843, 7.342], [1.404, 4.433, 3.494], [5.867, 7.027, 6.313], [4.6, 2.226, 1.633], [3.791, 4.956, 7.556], [2.428, 9.292, 5.911], [5.132, 6.753, 5.096], [8.418, 8.518, 4.26], [3.366, 2.451, 0.951], [3.682, 3.354, 3.548], [1.118, 8.965, 5.335], [9.361, 6.105, 3.669], [5.785, 6.011, 4.093], [6.496, 9.89, 3.424], [4.212, 6.911, 2.47], [6.608, 6.202, 7.122], [7.308, 8.75, 3.387], [8.745, 5.843, 8.18], [2.591, 4.115, 5.629], [0.137, 4.23, 5.627], [4.803, 2.678, 2.944], [3.418, 1.937, 9.56], [8.053, 3.101, 8.098], [7.649, 3.318, 5.66], [3.786, 3.755, 4.929], [7.081, 3.268, 9.208], [2.495, 3.729, 2.8], [2.012, 1.409, 7.422], [3.577, 8.527, 5.706], [2.591, 4.511, 6.989], [8.279, 5.161, 4.202], [1.921, 7.623, 3.274], [2.39, 3.32, 1.432], [6.748, 8.897, 7.653], [5.021, 3.826, 5.624], [7.548, 3.996, 6.983], [0.112, 4.269, 6.997], [4.244, 0.153, 7.323], [8.73, 9.649, 5.063], [5.532, 1.919, 0.547], [5.361, 6.154, 2.773], [0.198, 7.819, 8.651], [2.301, 6.683, 8.735], [9.491, 7.502, 4.005], [6.334, 4.777, 7.434], [8.856, 3.915, 4.819], [7.966, 0.978, 4.931], [3.332, 7.367, 3.512], [6.293, 4.429, 8.932], [1.517, 7.31, 1.849], [9.915, 6.449, 8.539], [1.171, 5.695, 8.789], [2.329, 2.185, 8.621], [9.96, 9.706, 5.773], [7.905, 8.095, 7.945], [6.546, 0.146, 8.32], [3.943, 7.483, 4.799], [4.627, 9.033, 6.544], [4.738, 1.535, 9.33], [0.927, 8.025, 4.21], [5.21, 0.706, 8.259], [7.727, 6.722, 7.796], [5.702, 5.341, 9.836], [7.971, 1.894, 5.999], [0.54, 5.404, 2.918], [1.662, 7.948, 8.962], [5.811, 8.362, 6.767], [4.679, 6.305, 9.546], [3.653, 6.028, 8.618], [1.657, 3.365, 8.955], [1.047, 6.04, 1.603], [6.375, 3.651, 4.834], [6.767, 2.537, 0.509]], "O": [[9.294, 1.15, 9.908], [7.784, 6.534, 1.405], [8.732, 9.01, 1.221], [9.926, 1.149, 2.538], [6.05, 8.399, 0.862], [3.508, 8.999, 0.729], [0.599, 1.927, 4.849]], "Si": [[1.875, 8.75, 0.632], [7.428, 3.203, 2.148], [6.578, 5.381, 1.535], [0.396, 1.438, 6.44], [7.448, 8.112, 1.654], [9.349, 2.222, 3.704], [8.433, 0.504, 8.656], [9.878, 0.228, 1.189], [4.543, 7.732, 0.848]]}}, "run_times": ["melt and quenches on learned NEPs in LAMMPS, and an anneal on PET-MAD-S 1.6, 6 runs (100 atoms): 5,041 to 6,929 s each on 4 vCPUs (AMD EPYC).", "r²SCAN+rVV10 relaxation in VASP, 4 runs (100 atoms): 382 to 735 s each on 16 vCPUs (AMD EPYC, Intel Xeon).", "a step, with no result, 2 runs: 64 to 80 s each on 16 vCPUs (AMD EPYC, Intel Xeon).", "r²SCAN+rVV10 elastic constants in VASP, 4 runs (100 atoms): 470 to 649 s each on 16 vCPUs (AMD EPYC, Intel Xeon).", "HSE06 levels in VASP, 2 runs (100 atoms): 58 to 94 s each on 16 vCPUs (Intel Xeon).", "r²SCAN optical spectrum in VASP, 2 runs (100 atoms): 230 to 276 s each on 16 vCPUs (Intel Xeon)."]}